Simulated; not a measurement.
{"formula": "Sc5TaRu6", "space_group": "Cmmm", "property": "plasma frequency and Fermi velocity", "method": {"name": "r²SCAN", "program": "The DFT code and BoltzTraP2 26.3.1", "known_error": "In our tests on 28 metals, its plasma frequencies missed the measured ones by 13% in the median and were mostly too high, most of all in the magnets Fe and FeSn, at 1.7 and 2.6 times the measured."}, "notes": ["BoltzTraP2 interpolated the bands from 3381 irreducible k-points. The sums over the Fermi surface are at 300 K, without spin–orbit coupling. The plasma frequency is Drude's, unscreened. All electrons are taken to have one mean free path λ, which isn't calculated. Correlations that make electrons heavier are left out."], "structure": {"cell": {"a": 4.503, "b": 13.498, "c": 6.371}, "sites": [["Sc", "2a", 0, 0, 0], ["Sc", "4i", 0, 0.3335, 0], ["Sc", "4j", 0, 0.3323, 0.5], ["Ta", "2d", 0, 0, 0.5], ["Ru", "4l", 0, 0.5, 0.2598], ["Ru", "8n", 0, 0.1623, 0.2548]], "relaxed_in": "r²SCAN", "starting_structure": "a calculated one from the Alexandria database"}, "values": {"plasma_frequency_eV": 6.05, "rms_fermi_velocity_1e5_m_per_s": 6.29, "resistivity_times_mean_free_path_1e-16_ohm_m2": 9.13, "lowest_plasma_frequency_eV": 5.94, "highest_plasma_frequency_eV": 6.2, "resistivity_times_mean_free_path_along_best_axis_1e-16_ohm_m2": 8.94, "resistivity_times_mean_free_path_along_worst_axis_1e-16_ohm_m2": 9.34}, "ground_state": {"method": "r²SCAN", "program": "dft", "energy_above_hull_meV_per_atom": 0, "magnetic_order": "none"}, "notes_on_the_results": {"notes": ["The plasma frequency is 6.20 eV along c, 6.01 along a and 5.94 along b, with a root mean square of 6.05. On their own k-mesh, these sums have 0.57 states per eV and atom at the Fermi level.", "The resistivity times λ is 8.94 × 10⁻¹⁶ Ω m² along c, 9.14 along a and 9.34 along b, with a harmonic mean of 9.13."]}, "run_times": {"this_property": ["r²SCAN single point with band energies, 12 runs (12 atoms, 216 k-points): from 11 s (bands at 80 k-points) to 47 s (bands at 1,127 k-points) on 16 vCPUs (AMD EPYC), summing to 4.8 min.", "BoltzTraP2, band interpolation and Boltzmann transport, 4 runs (12 atoms, 9 bands): from 7 s (80 irreducible k-points) to 18 s (1,222 irreducible k-points) on 4 vCPUs (AMD EPYC), summing to 41 s.", "BoltzTraP2, band interpolation and Boltzmann transport (12 atoms, 9 bands, 3,381 irreducible k-points): 33 s on 32 vCPUs (AMD EPYC).", "Together these used 98 vCPU-minutes."]}}